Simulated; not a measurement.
{"reaction": "[Cr(H₂O)₆]³⁺ + C₂O₄²⁻ ⇌ [Cr(C₂O₄)(H₂O)₄]⁺ + 2 H₂O", "what": "Binding of C₂O₄²⁻, to give Cr(III) with 1 × oxalate, at a net charge of +1", "ligand": {"name": "oxalate", "as_a_neutral_molecule": "C₂H₂O₄", "SMILES_without_its_movable_protons,_and_with_its_donors_numbered": "[O-:1]C(=[O:2])C([O-:3])=[O:4]"}, "about": "An equilibrium in water at 25 °C and infinite dilution, of the sort that decides what wet etches, cleans and polishes dissolve and keep in solution. A complex here has one central atom, and is given in its lowest form found, with whatever number of bound waters that has. Ions and ligands are crossed to fill series, so many of these species would really precipitate, polymerise or react further, or form too slowly to be seen, and none of that is considered.", "series": ["Binding of C₂O₄²⁻, to give M(III) with 1 × oxalate, at a net charge of +1", "Binding of L, with a charge of −2, to give Cr(III) with 1 × L, at a net charge of +1", "Binding of C₂O₄²⁻, to give Cr(III) with n × oxalate, at a net charge of +3 − 2n"], "method": {"solvent": "There are two models of the water, both inside a continuum. The fuller one gives each solute 12 explicit outer waters, beyond any that are bound to its centre. The other has no outer waters. The continuum has no hydrogen bonds, and hydrates small or highly charged ions too weakly, so without outer waters a reaction that neutralises charge is often too favourable by many powers of ten.", "structures": "The learned potential OrbMol-v2, with a cheap continuum and corrections from DFT, searched the number of bound waters, the donors, the protons' places, the shape and the conformation. The lowest forms were then relaxed in B3LYP-D4 by PySCF, in C-PCM water with SMD's radii, with def2-SVP on H to F, def2-TZVP on heavier atoms (less the main groups' f functions), and diffuse functions on N, chalcogens and halogens. They were ranked by their free energy in ωB97M-V, the main method, less 8 kJ/mol for each bound water, which is our estimate of its gain from outer waters. The lowest was given outer waters, as were any close second and any likely form with one or two more bound waters, which may last only among outer ones. The lowest of those was then taken, by that method and the potential's vibrations, or by DFT's own where those were in doubt. It's used in every method. The model with no outer waters uses the form from which that cluster was begun, which needn't be its own lowest. Except under its clusters, a species is described below as it is with no outer waters.", "outer_waters": "The learned potential searched about 250 arrangements of the outer waters on that form, and B3LYP-D4 relaxed the whole of the likeliest cluster in which the solute keeps its protons and ligands. Its vibrations are from one-sided differences of DFT's forces, less the potential's estimate of their anharmonic error. A solute X has the chemical potential of X(H₂O)₁₂, less that of (H₂O)₁₂ at a twelfth of the liquid's concentration. One minimum so stands for the liquid's many arrangements. Bound waters may come off as it relaxes, which leaves more than 12 outer ones, and those further ones are subtracted at water's own chemical potential. The solute's conformation isn't searched again among the waters, so it may keep an inner hydrogen bond that they would really open. A free ligand, or an ion with only water's ligands, usually has the mean of two or three independent searches. Any CCSD(T) value with outer waters is ωB97M-V's, plus what CCSD(T) changes in the reaction without them, in which each proton is for this counted as H₃O⁺ less H₂O. There is none if a species has another form among the waters.", "free_energies": "All methods share the terms for nuclear motion: a rigid rotor with B3LYP-D4's unscaled harmonic vibrations, from differences of its forces, with Grimme's free-rotor entropy for modes under about 100 cm⁻¹. Small imaginary wavenumbers, which waters' nearly free turns often give, count as real. The terms include the spin's multiplicity and the symmetry number, which for a complex and its clusters is that of its donors on the nearest ideal polyhedron, halved if it's chiral and its ligand isn't. A linear complex has the whole molecule's, if that is larger. Other forms, conformers and orbital degeneracy aren't counted. Solutes are at 1 mol/L, and water is the pure liquid.", "energies": "Final energies are single points by PySCF, in the def2-TZVPD basis with density fitting, in SMD's continuum of water at 25 °C, with SMD18's radii for Br and I and at least 2 Å for each metal. Elements past Kr have def2's scalar-relativistic core potentials, and there is no other relativity, no spin–orbit coupling and no counterpoise correction. The second continuum is C-PCM, with 1.2 times the van der Waals radii (1.32 Å for H, and at least 2.4 Å for metals) and no surface tensions. The values in a vacuum are on the same structures. There most ions with two or more negative charges don't bind their last electrons, which only the basis holds in. Open shells are unrestricted. Several fillings of the centre's open shell were tried where its levels lie close.", "water": "With outer waters, a water molecule's chemical potential is the step from (H₂O)₁₂ to (H₂O)₁₃, by the means of about 16 searches of each. Without them, it's that of one molecule in the continuum, at 55.34 mol/L.", "properties": "Charges, spins and Wiberg's bond orders are of ωB97M-V's orbitals in SMD, in intrinsic atomic orbitals that are built on the free atoms' Hartree–Fock orbitals. The frontier levels are that calculation's too, where the lowest empty one is often a diffuse state, and the dipole is about the centre of mass.", "tests": "Of 464 species that were searched again with twice the starts, 13 came out over 14 kJ/mol lower with outer waters, which is 2.5 powers of ten in a constant, and 13 as much higher. The largest fall was 25 kJ/mol. Of 925 searches of outer waters on ions that had several, 1 ended over 25 kJ/mol above their middle one, or the lower of two. Such a stray is left out, but wouldn't be noticed in a complex with a ligand, which nearly always has only one. In 189 reactions with no outer waters, ωB97M-V/def2-QZVPPD was 2.9 kJ/mol from the main method on average (4.2% of their free energies' mean size). In 189 reactions with no outer waters, ωB97M-V by Psi4 was 0.9 kJ/mol from the main method on average (1.3% of their free energies' mean size).", "runs": "The runs below include those on rival forms, whose warnings needn't apply to the forms that are used."}, "results": [{"model": "with 12 outer waters", "equation": "[Cr(H₂O)₆]³⁺ + C₂O₄²⁻ ⇌ [Cr(C₂O₄)(H₂O)₄]⁺ + 2 H₂O", "known_error": "Against 553 binding constants that were measured, or follow from measured constants, ωB97M-V's values with 12 outer waters were 2.5 powers of ten off on average (50% of their mean size), with a mean error of +1.8. The other methods' average misses were: PBE0-D3(BJ) 3.3, r²SCAN-D4 2.9, CCSD(T) 2.5 (on 131). Between like-charged cases that differ only in the ion or the ligand, the 2741 changes were off by 67% of their measured mean size, and 92% of the 1754 of a power of ten or more had the right sign. Within one oxidation state, the 2708 changes were off by 67% of their measured mean size, and 92% of the 1736 of a power of ten or more had the right sign. The check of ωB97M-V, whose marks were 2 powers of ten, 50% and 85%, was missed. For the 172 with a ligand that we class, like this one, as binding by two donors, the mean error was +2.3, with a standard deviation of 1.8. For the 22 with this case's charges, the mean error was +1.6, with a standard deviation of 1.7. For the 16 with this ion, the mean error was +0.8, with a standard deviation of 3.0. For the 9 with this ligand, the mean error was +1.9, with a standard deviation of 1.5.", "scatter": "Independent searches of one solute's outer waters scatter by about 6 kJ/mol, which here is a standard deviation of about 1.3 in the value.", "log₁₀ K of binding": {"ωB97M-V": 11.2, "PBE0-D3(BJ)": 12.0, "r²SCAN-D4": 11.3}, "agreement": "The 3 methods agree in sign, and span 0.8, or 7% of ωB97M-V's value. They share the structures and the model of the water, whose errors aren't in that spread."}, {"model": "with no outer waters", "equation": "[Cr(H₂O)₆]³⁺ + C₂O₄²⁻ ⇌ [Cr(C₂O₄)(H₂O)₄]⁺ + 2 H₂O", "known_error": "Against 553 binding constants that were measured, or follow from measured constants, ωB97M-V's values with no outer waters were 9.3 powers of ten off on average (185% of their mean size), with a mean error of +9.3. The other methods' average misses were: PBE0-D3(BJ) 10.0, r²SCAN-D4 10.1, LC-ωPBE-D3(BJ) 10.4, CCSD(T) 9.1 (on 188). Between like-charged cases that differ only in the ion or the ligand, the 2741 changes were off by 121% of their measured mean size, and 93% of the 1754 of a power of ten or more had the right sign. Within one oxidation state, the 2708 changes were off by 120% of their measured mean size, and 93% of the 1736 of a power of ten or more had the right sign. The check of ωB97M-V, whose marks were 2 powers of ten, 50% and 85%, was missed. For the 172 with a ligand that we class, like this one, as binding by two donors, the mean error was +9.8, with a standard deviation of 4.6. For the 22 with this case's charges, the mean error was +14.4, with a standard deviation of 6.3. For the 16 with this ion, the mean error was +14.1, with a standard deviation of 9.2. For the 9 with this ligand, the mean error was +8.8, with a standard deviation of 1.9.", "log₁₀ K of binding": {"ωB97M-V": 26.1, "PBE0-D3(BJ)": 26.5, "r²SCAN-D4": 27.5, "LC-ωPBE-D3(BJ)": 26.5}, "agreement": "The 4 methods agree in sign, and span 1.4, or 5% of ωB97M-V's value. They share the structures and the model of the water, whose errors aren't in that spread.", "in_another_continuum": {"ωB97M-V in C-PCM": 39.2}}], "free_energy's_parts_kJ_per_mol": {"ωB97M-V energy in a vacuum": -2426.5, "ωB97M-V SMD solvation": 2295.3, "B3LYP-D4 nuclear motion, with spin and symmetry": -17.8, "total with no outer waters": -149.1, "ωB97M-V change to the model with outer waters": 85.0, "total with 12 outer waters": -64.0}, "species": [{"species": "[Cr(H₂O)₆]³⁺", "spin": "quartet", "spins_tried": ["quartet"], "ωB97M-V_⟨S²⟩": 3.763, "coordination_number": 6, "shape": "octahedral", "bonds_to_the_centre": [{"donor": "H₂O", "B3LYP-D4_lengths_Å": [1.988, 1.991, 1.991, 1.993, 1.995, 1.996], "ωB97M-V_bond_orders": [0.37, 0.37, 0.37, 0.37, 0.36, 0.36]}], "ωB97M-V_charges_e": {"Cr": 1.64, "H₂O, on average": 0.23}, "ωB97M-V_spin_on_the_centre": 2.94, "most_positive_proton": {"on": "O", "ωB97M-V_charge_e": 0.457, "B3LYP-D4_bond_length_Å": 0.974}, "ωB97M-V_levels_eV": {"highest filled": -12.449, "lowest empty": -0.584}, "ωB97M-V_dipole_D": 4.31, "ωB97M-V_SMD_solvation_energy_kJ_per_mol": -1988.0, "B3LYP-D4_zero_point_energy_kJ_per_mol": 400.4, "symmetry_number": 24, "searched": {"relaxations by the learned potential": 264, "constitutions ranked by DFT": 5, "forms that DFT began to relax": 3}, "its_clusters_with_outer_waters": [{"hydrogen_bonds_given_to_the_outer_waters": 12, "hydrogen_bonds_taken_from_them": 3, "ωB97M-V_charge_on_them_e": 1.01, "B3LYP-D4_bonds_to_the_centre_Å": {"H₂O": [1.98, 1.987, 1.99, 2.017, 2.017, 2.024]}, "ωB97M-V_chemical_potential_less_that_with_no_outer_waters_kJ_per_mol": -96.3}, {"hydrogen_bonds_given_to_the_outer_waters": 12, "hydrogen_bonds_taken_from_them": 2, "ωB97M-V_charge_on_them_e": 1.02, "B3LYP-D4_bonds_to_the_centre_Å": {"H₂O": [1.986, 1.995, 1.997, 2.0, 2.007, 2.009]}, "ωB97M-V_chemical_potential_less_that_with_no_outer_waters_kJ_per_mol": -104.4}, {"hydrogen_bonds_given_to_the_outer_waters": 12, "hydrogen_bonds_taken_from_them": 2, "ωB97M-V_charge_on_them_e": 1.03, "B3LYP-D4_bonds_to_the_centre_Å": {"H₂O": [1.986, 1.988, 1.999, 2.001, 2.006, 2.012]}, "ωB97M-V_chemical_potential_less_that_with_no_outer_waters_kJ_per_mol": -103.5}]}, {"species": "C₂O₄²⁻", "spin": "singlet", "ωB97M-V_most_negative_donor's_charge_e": -0.78, "ωB97M-V_levels_eV": {"highest filled": -8.676, "lowest empty": 1.176}, "ωB97M-V_dipole_D": 0.0, "ωB97M-V_SMD_solvation_energy_kJ_per_mol": -932.7, "B3LYP-D4_zero_point_energy_kJ_per_mol": 61.3, "symmetry_number": 4, "searched": {"relaxations by the learned potential": 176, "constitutions ranked by DFT": 1, "forms that DFT began to relax": 2}, "its_clusters_with_outer_waters": [{"hydrogen_bonds_given_to_the_outer_waters": 0, "hydrogen_bonds_taken_from_them": 8, "ωB97M-V_charge_on_them_e": -0.58, "ωB97M-V_chemical_potential_less_that_with_no_outer_waters_kJ_per_mol": -24.8}, {"hydrogen_bonds_given_to_the_outer_waters": 0, "hydrogen_bonds_taken_from_them": 8, "ωB97M-V_charge_on_them_e": -0.53, "ωB97M-V_chemical_potential_less_that_with_no_outer_waters_kJ_per_mol": -19.6}, {"hydrogen_bonds_given_to_the_outer_waters": 0, "hydrogen_bonds_taken_from_them": 8, "ωB97M-V_charge_on_them_e": -0.59, "ωB97M-V_chemical_potential_less_that_with_no_outer_waters_kJ_per_mol": -25.5}]}, {"species": "[Cr(C₂O₄)(H₂O)₄]⁺", "spin": "quartet", "spins_tried": ["quartet"], "ωB97M-V_⟨S²⟩": 3.767, "coordination_number": 6, "shape": "octahedral", "opposite_each_other": ["H₂O and H₂O", "H₂O and carboxyl O of C₂O₄", "H₂O and carboxyl O of C₂O₄"], "bonds_to_the_centre": [{"donor": "carboxyl O of C₂O₄", "B3LYP-D4_lengths_Å": [1.93, 1.935], "ωB97M-V_bond_orders": [0.49, 0.48]}, {"donor": "H₂O", "B3LYP-D4_lengths_Å": [2.019, 2.021, 2.03, 2.037], "ωB97M-V_bond_orders": [0.33, 0.33, 0.3, 0.3]}], "ωB97M-V_charges_e": {"Cr": 1.56, "C₂O₄": -1.34, "H₂O, on average": 0.19}, "ωB97M-V_spin_on_the_centre": 2.93, "most_positive_proton": {"on": "O", "ωB97M-V_charge_e": 0.451, "B3LYP-D4_bond_length_Å": 0.973}, "ωB97M-V_levels_eV": {"highest filled": -10.155, "lowest empty": 0.09}, "ωB97M-V_dipole_D": 29.07, "ωB97M-V_SMD_solvation_energy_kJ_per_mol": -563.8, "B3LYP-D4_zero_point_energy_kJ_per_mol": 336.5, "symmetry_number": 2, "searched": {"relaxations by the learned potential": 660, "constitutions ranked by DFT": 46, "forms that DFT began to relax": 9}, "B3LYP-D4_harmonic_wavenumbers_cm⁻¹": "65i 65 74 104 117 148 155 164 174 177 189 201 213 254 326 342 348 392 410 417 438 456 472 481 485 506 568 592 694 715 729 743 799 849 906 1260 1375 1582 1587 1590 1594 1718 1741 3714 3717 3720 3724 3788 3790 3794 3796", "B3LYP-D4_atoms_Å": "Cr 0.000 0.000 0.000; O -1.829 0.244 0.580; C -2.511 1.142 -0.063; O -3.676 1.439 0.151; C -1.678 1.841 -1.182; O -0.462 1.387 -1.260; O -2.154 2.716 -1.887; O -0.580 -1.411 -1.326; O 0.331 -1.477 1.352; O 1.908 -0.183 -0.689; O 0.633 1.386 1.325; H 0.799 2.276 0.968; H -0.143 -2.279 -1.267; H -0.286 -1.542 2.102; H 2.633 0.095 -0.101; H 1.228 -1.567 1.719; H 2.172 -1.039 -1.069; H -0.568 -1.154 -2.264; H 1.399 1.161 1.882", "its_clusters_with_outer_waters": [{"hydrogen_bonds_given_to_the_outer_waters": 8, "hydrogen_bonds_taken_from_them": 3, "ωB97M-V_charge_on_them_e": 0.52, "B3LYP-D4_bonds_to_the_centre_Å": {"carboxyl O of C₂O₄": [1.965, 1.975], "H₂O": [1.981, 1.999, 2.005, 2.007]}, "ωB97M-V_chemical_potential_less_that_with_no_outer_waters_kJ_per_mol": -57.8}], "the_first_cluster's_B3LYP-D4_atoms_Å": "Cr 0.000 0.000 0.000; O -1.342 0.119 1.431; C -2.252 1.022 1.290; O -3.169 1.244 2.075; C -2.098 1.846 -0.025; O -1.085 1.473 -0.744; O -2.884 2.737 -0.312; O -1.177 -1.295 -0.978; O 0.925 -1.509 0.890; O 1.386 -0.128 -1.447; O 1.094 1.377 0.950; H 1.550 2.034 0.345; H -1.002 -2.266 -0.828; H 1.142 -1.598 1.863; H 1.493 0.538 -2.184; H 1.480 -2.100 0.332; H 1.603 -1.038 -1.741; H -1.232 -1.155 -1.970; H 1.750 1.062 1.638; O 2.714 0.550 2.891; H 2.316 -0.299 3.190; H 3.602 0.318 2.581; O 1.814 -2.859 -1.264; H 2.544 -3.469 -1.444; H 1.002 -3.411 -1.171; O -1.059 1.865 -3.448; H -1.170 1.874 -2.467; H -1.652 2.546 -3.799; O -1.390 -1.844 3.352; H -1.365 -1.175 2.631; H -2.134 -1.523 3.908; O -1.375 -0.866 -3.588; H -1.291 0.114 -3.675; H -0.613 -1.228 -4.067; O 1.615 1.854 -3.158; H 0.680 1.978 -3.459; H 2.168 1.815 -3.953; O 2.137 3.136 -0.742; H 2.033 2.753 -1.643; H 3.087 3.298 -0.642; O -0.637 -3.875 -0.567; H -1.213 -4.523 -0.999; H -0.698 -4.053 0.414; O 1.343 -1.795 3.482; H 1.614 -2.741 3.506; H 0.375 -1.797 3.676; O -3.560 -0.403 4.345; H -3.424 0.210 3.587; H -3.411 0.138 5.134; O -0.781 -4.267 2.091; H 0.120 -4.417 2.449; H -1.086 -3.445 2.540; O 1.822 -4.514 3.206; H 2.549 -4.759 2.611; H 1.911 -5.105 3.971"}], "run_times": ["a search by a learned potential (OrbMol-v2, with a cheap continuum), with single points by B3LYP-D4 in C-PCM water in PySCF, 3 runs (3 to 19 atoms): 18 to 192 s each on 8 vCPUs (AMD EPYC).", "relaxation of the likeliest forms by B3LYP-D4 in C-PCM water, in PySCF (19 atoms): 407 s on 8 vCPUs (AMD EPYC).", "a search by a learned potential (OrbMol-v2, with a cheap continuum), with single points and forces by B3LYP-D4 in C-PCM water in PySCF (19 atoms): 285 s on 8 vCPUs (AMD EPYC).", "relaxation of the likeliest forms by B3LYP-D4 in C-PCM water, in PySCF, 2 runs (3 to 6 atoms): 17 to 27 s each on 4 vCPUs (AMD EPYC).", "vibrations by B3LYP-D4 in C-PCM water, in PySCF, 2 runs (3 to 6 atoms): 5 to 36 s each on 4 vCPUs (AMD EPYC).", "def2-TZVPD single points in PySCF, in four functionals in SMD water, and in ωB97M-V also in C-PCM and a vacuum, 8 runs (3 to 19 atoms): 11 to 1,037 s each on 4 vCPUs (AMD EPYC).", "vibrations by B3LYP-D4 in C-PCM water, in PySCF, 2 runs (19 atoms): 349 to 506 s each on 16 vCPUs (AMD EPYC, Intel Xeon).", "a search of outer waters by a learned potential (OrbMol-v2, with a cheap continuum), 7 runs (42 to 55 atoms): 415 to 1,379 s each on 32 vCPUs (AMD EPYC, Intel Xeon).", "relaxation with outer waters by B3LYP-D4 in C-PCM water, in PySCF, 6 runs (42 to 55 atoms): 591 to 2,362 s each on 16 vCPUs (AMD EPYC, Intel Xeon).", "vibrations with outer waters by B3LYP-D4 in C-PCM water, in PySCF, 16 runs (42 to 55 atoms): 1,340 to 2,544 s each on 32 vCPUs (AMD EPYC, Intel Xeon).", "def2-TZVPD single points in PySCF, in three functionals in SMD water, 6 runs (42 to 55 atoms): 539 to 2,023 s each on 16 vCPUs (AMD EPYC, Intel Xeon).", "a search by a learned potential (OrbMol-v2, with a cheap continuum), with single points by B3LYP-D4 in C-PCM water in PySCF (22 atoms): 326 s on 16 vCPUs (AMD EPYC).", "relaxation of the likeliest forms by B3LYP-D4 in C-PCM water, in PySCF (22 atoms): 1,258 s on 16 vCPUs (Intel Xeon).", "a search by a learned potential (OrbMol-v2, with a cheap continuum), with single points and forces by B3LYP-D4 in C-PCM water in PySCF, 2 runs (22 atoms): 467 to 676 s each on 16 vCPUs (AMD EPYC, Intel Xeon).", "relaxation with outer waters by B3LYP-D4 in C-PCM water, in PySCF (55 atoms): 1,381 s on 32 vCPUs (AMD EPYC).", "def2-TZVPD single points in PySCF, in three functionals in SMD water (55 atoms): 1,128 s on 32 vCPUs (AMD EPYC)."]}